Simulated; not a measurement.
{"formula": "In2Te3", "space_group": "R-3m", "property": "vacancy", "of": {"defect": "Te vacancy", "charge": 0}, "method": {"name": "r²SCAN+rVV10 supercell, relaxed in a fixed cell", "program": "dft", "known_error": "In 25 pure metals the vacancy's energy was 0.3 eV from the measured one on average and up to 1.1 eV off; no alloy or metallic compound was checked, and of magnetic compounds only two oxides, whose O vacancies were 0.3 and 0.9 eV too high."}, "notes": ["An element's sites are numbered in the order in which the structure lists them.", "The values leave out spin–orbit coupling.", "The remaining notes are on the crystal's structure and ground state.", "A real form can lie above another if it is made at high pressure or temperature. DFT can also misrank two forms, as r²SCAN puts rutile above anatase, and hcp Co above bcc."], "caution": "The crystal's structure or ground state is in some doubt; see the notes after the results.", "structure": {"cell": {"a": 4.265, "c": 29.464}, "sites": [["In", "6c", 0, 0, 0.3998], ["Te", "3a", 0, 0, 0], ["Te", "6c", 0, 0, 0.2163]], "relaxed_in": "r²SCAN+rVV10", "starting_structure": "a calculated one from the Materials Project"}, "values": {"formation_energy_with_its_atom_put_in_its_element_eV": null, "element_as": null, "change_of_net_moment_muB": null}, "ground_state": {"method": "r²SCAN+rVV10", "program": "dft", "energy_above_hull_meV_per_atom": 50, "magnetic_order": "none"}, "notes_on_the_results": {"notes": ["Its energy isn't settled. The crystal itself has a lower form, into which the defect lets it relax. With the atom put back, the supercell of 50 atoms relaxes to 4 meV per atom under the crystal, or 0.21 eV in all. There Te has moved furthest, by 0.37 Å, and to within 0.1 Å the space group is C2. In a metal, so small a gain may come from the sampling of k-points. In a supercell of 50 atoms that repeats every 11.3 Å, the calculation gave 0.92 eV for the vacancy on Te2, against trigonal Te (space group P3_121). The vacancy is set against the supercell relaxed without it, which lies 0.21 eV under the undistorted crystal. A lone vacancy's energy in this crystal may be very different, so nothing here counts as a value. A learned potential (PET-OMat) gave DFT its first guess.", "The remaining notes are on the crystal's structure and ground state.", "The crystal lies 50 meV per atom above another structure of this formula, one from our own calculations in space group Cc."]}, "run_times": {"this_property": ["The learned potential PET-OMat, relaxations of a supercell with a vacancy (49 atoms, 2 defect positions): 24 s on 16 vCPUs (Intel Xeon).", "r²SCAN+rVV10 relaxation in a fixed cell, 5 runs (12 k-points): from 72 s (49 atoms, 8 steps) to 2.8 min (49 atoms, 13 steps) on 16 vCPUs (AMD EPYC), summing to 9.4 min.", "r²SCAN+rVV10 single point, 6 runs: from 26 s (5 atoms, 1,000 k-points) to 5.1 min (50 atoms, 100 k-points) on 16 vCPUs (AMD EPYC), summing to 13 min.", "r²SCAN+rVV10 single point (5 atoms, 120 k-points): 11 s on 4 vCPUs (AMD EPYC).", "Together these used 6.2 vCPU-hours.", "Its runs, timed or not, include those on the perfect crystal, but not any shared ones behind its element's energy."]}}